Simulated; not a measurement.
{"formula": "VBrF", "space_group": "C2/m", "property": "orbital make-up of the electronic states", "method": {"name": "r²SCAN+U+rVV10 (U = 1 eV on V), with Löwdin's projections of the states", "program": "our DFT code", "known_error": "In our tests on eleven compounds of Cr to Ni, VASP's U, which acts on other orbitals than our DFT code's, gave the d states 1 to 9 points more of the valence edge, in one made the lowest empty state another band's, and moved the d states' centre up by up to 0.4 eV and the anion's p down by up to 0.6 in the five where those were compared, while another choice of orbitals often changes a share by 10 to 60% of itself."}, "notes": ["Our DFT code projects the states on free atoms' orbitals, made orthogonal by Löwdin's method, and our own script averages over energy, so counts and shares are approximate.", "A shell's centre is the mean energy of the middle 80% of its filled states, over all its element's atoms, and its marks are the means around their 10% and 90% points. Its count includes its share of the bonds, so a formally empty shell has one too.", "What a shell has below the lowest energy that is counted, as in the 2s bands of N, O and F, is left out, so its count can be short.", "Energies are from the valence-band top, and states are counted down to −12 eV. A shell may have gaps between its marks, so its centre is a mean and needn't be a level. Weight in a distant band can pull a mark far out, and the centre too.", "The U lowers the filled states of the shell that it acts on and raises the empty ones, so these figures depend on its size.", "The shares of the highest filled and the lowest empty state are means over any states that are degenerate with them. Those within 0.3 eV can differ, since a flatter band nearby can outweigh that state.", "The rest of the states lies in shells that aren't named, such as most elements' outer s, or in no orbital, as between the atoms. Most metals' empty p shells aren't projected on, so their neighbours' counts and shares take in part of that weight.", "These states are calculated without spin–orbit coupling, which would split Br 4p.", "The remaining notes are on the crystal's structure and ground state.", "In our tests on five chlorides and bromides, the gap in r²SCAN with a U was up to 1.5 eV too narrow. We have tested no fluoride, whose gap may be several eV too narrow.", "r²SCAN+U+rVV10 can choose the wrong magnetic order, or give one to a crystal that really has none."], "caution": "The crystal's structure or ground state is in some doubt; see the notes after the results.", "values": {"filled_shells": {"V 3d": {"electrons_per_atom": 3.5, "centre_eV": -0.84, "lower_mark_eV": -5.0, "upper_mark_eV": -0.1}, "Br 4p": {"electrons_per_atom": 5.4, "centre_eV": -3.5, "lower_mark_eV": -4.8, "upper_mark_eV": -2.4}, "F 2p": {"electrons_per_atom": 5.7, "centre_eV": -6.08, "lower_mark_eV": -6.9, "upper_mark_eV": -4.6}}, "shares_within_0.3_eV_of_the_valence_band_top_percent": {"V 3d": 89, "Br 4p": 6, "F 2p": 4, "the rest": 1}, "shares_within_0.3_eV_of_the_conduction_band_bottom_percent": {"V 3d": 81, "Br 4p": 12, "F 2p": 1, "the rest": 6}, "shares_of_the_highest_filled_state_percent": {"V 3d": 93, "Br 4p": 4, "F 2p": 2, "the rest": 1}, "shares_of_the_lowest_empty_state_percent": {"V 3d": 82, "Br 4p": 11, "F 2p": 1, "the rest": 6}}, "structure": {"cell": {"a": 11.802, "b": 3.463, "c": 5.789, "beta": 100.6}, "sites": [["V", "2a", 0, 0, 0], ["V", "2d", 0, 0.5, 0.5], ["Br", "4i", 0.1498, 0, 0.7129], ["F", "4i", 0.4324, 0, 0.8068]], "relaxed_in": "r²SCAN+U+rVV10 (U = 1 eV on V)", "starting_structure": "a calculated one from the Alexandria database"}, "ground_state": {"method": "r²SCAN+U+rVV10", "program": "our DFT code", "energy_above_hull_meV_per_atom": 82, "magnetic_order": "antiferromagnetic"}, "notes_on_the_results": {"notes": ["The remaining notes are on the crystal's structure and ground state.", "In its magnetic order, a distortion shifts atoms by up to 0.03 Å, which is averaged out in the structure that is given."]}, "run_times": {"this_property": ["Our DFT code, r²SCAN+U+rVV10 single point with density of states (24 atoms, 60 k-points, 450-point k-mesh for the density of states, spin-polarised): 4.9 min on 16 vCPUs (Intel Xeon)."]}}